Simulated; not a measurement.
{"series": "A surface atom takes its neighbour's end group and leaves with two (the surface: Si(100)-(2×1), with one X on each dimer atom; the site: 1; the atom's end groups: X; the atom's bonds to the solid: 3; the reacting element: Sn; the group that moves: X)", "what_changes": "the halogen X", "about": "These values are gathered from the members' own records, and the series may have further members that aren't given here. A pair of members is compared in the methods that have both. The methods disagree on it if two put it in opposite orders, each by more than any stated margin, and it's otherwise too close to tell if one is within that margin. Signs are counted likewise. A percentage is null where the mean size is within the margin. Agreement between methods doesn't show that they're right.", "quantities": [{"quantity": "the reaction energy, in eV", "methods_and_checks": ["Plane-wave PAW DFT on slabs in VASP 6.6.1, with no zero-point terms. A learned potential proposed the structures, r²SCAN+rVV10 converged them, and any other method is a single point on those. Against seven measured activation energies of eliminations from silanes, halodisilanes and germanes in the gas, r²SCAN+rVV10 with zero-point terms was off by 0.18 eV on average (8%), and missed our mark on the changes between like reactions (0.28 eV off, or about 100% of their mean size). On those molecules ωB97M-V (7%) and CCSD(T) (5%) met our marks. Taking SiF₂, SiCl₂, GeCl₂ or GeBr₂ out of a whole dimer on a perfect (100) terrace needed about twice the energy that their measured desorption temperatures imply (2.1 eV or 93% more, for an assumed prefactor of 10¹⁴ per second), which missed our mark, so a real face probably loses them by another route. These checks, and any counts of repeated searches, are from calculations in our DFT code, another code. The quickest 26 of 28 steps that were searched afresh in both codes had the same sort of outcome, though in one a search found only a part of the path. Their r²SCAN+rVV10 barriers and other energies differed by a mean 0.018 eV (under 2%), and by at most 0.05 eV but for two reaction energies (0.13 and 0.28 eV), whose searches probably found different products. The other 2 weren't compared. RPBE has no dispersion term, so can put a state that dispersion binds, as it does a large adsorbed molecule, far too high. The methods' agreement is therefore also counted without it."], "members": [{"member": "F", "note": "Its own record lists a doubt.", "r²SCAN+rVV10": 4.63, "HSE06-D3(BJ)": 4.76, "rev-vdW-DF2": 3.79, "RPBE": 3.18}, {"member": "Cl", "note": "Its own record lists a doubt.", "r²SCAN+rVV10": 4.59, "HSE06-D3(BJ)": 4.87, "rev-vdW-DF2": 3.85, "RPBE": 2.81}], "agreement": {"margin": 0.03, "all methods but RPBE": {"on_each_member's_sign": {"agree": 2, "disagree": 0}, "on_each_pair's_order": {"agree": 0, "disagree": 1}}, "all methods": {"on_each_member's_sign": {"agree": 2, "disagree": 0}, "on_each_pair's_order": {"agree": 0, "disagree": 1}}, "HSE06-D3(BJ) against r²SCAN+rVV10": {"on_each_member's_sign": {"agree": 2, "disagree": 0}, "on_each_pair's_order": {"agree": 0, "disagree": 1}, "mean_difference": 0.205, "mean_absolute_difference_as_percent_of_the_mean_size": 4.4, "mean_absolute_difference_in_changes_between_members_as_percent_of_their_mean_size": 375.0}, "rev-vdW-DF2 against r²SCAN+rVV10": {"on_each_member's_sign": {"agree": 2, "disagree": 0}, "on_each_pair's_order": {"agree": 0, "disagree": 1}, "mean_difference": -0.79, "mean_absolute_difference_as_percent_of_the_mean_size": 17.1, "mean_absolute_difference_in_changes_between_members_as_percent_of_their_mean_size": 250.0}, "RPBE against r²SCAN+rVV10": {"on_each_member's_sign": {"agree": 2, "disagree": 0}, "on_each_pair's_order": {"agree": 1, "disagree": 0}, "mean_difference": -1.61, "mean_absolute_difference_as_percent_of_the_mean_size": 35.0, "mean_absolute_difference_in_changes_between_members_as_percent_of_their_mean_size": 825.0}}}]}